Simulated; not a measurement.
{"formula": "ZnIn2SnP4", "space_group": "I-42m", "property": "point defect", "of": {"defect": "Zr on In's site"}, "method": {"name": "DD-RSH-CAM supercell at one k-point, with the atoms held where r²SCAN left them after a search in PBEsol, and corrected for its size", "program": "VASP 6.6.1, with our DFT code for the band gap and the permittivities, and pydefect 0.10.1 for the correction", "known_error": "Seventeen donors' levels were 0.19 eV from measured ones on average, but the six deeper than 0.1 eV were 0.4 off and the worst 1.7."}, "notes": ["Where Zr has a partly filled d or f shell, its levels are less sure, since its structures and spins come from semilocal functionals, and a hybrid too can misplace such a shell.", "Only the nearest neighbours are listed, so longer bonds may be left out."], "values": {"host_band_gap_eV": 1.52, "stable_charges": [1, 0], "further_charges_may_be_stable": true, "transition_levels": [{"charges": "+1/0", "above_valence_band_eV": 1.22, "below_conduction_band_eV": 0.3}]}, "structure": {"cell": {"a": 5.775, "c": 11.587}, "sites": [["Zn", "2a", 0, 0, 0], ["In", "4d", 0, 0.5, 0.25], ["Sn", "2b", 0, 0, 0.5], ["P", "8i", 0.2401, 0.2401, 0.1189]], "relaxed_in": "r²SCAN", "starting_structure": "a calculated one, made by putting other elements into a structure from the Materials Project or the Crystallography Open Database and relaxing it with the learned potential PET-OMat"}, "ground_state": {"method": "r²SCAN", "program": "our DFT code", "energy_above_hull_meV_per_atom": 8, "magnetic_order": "none"}, "notes_on_the_results": {"notes": ["Charges from +1 to −3 were calculated, in a supercell of 48 atoms whose images lie 10.8 Å apart. There, at one mean-value k-point, away from Γ, VASP relaxed 19 defect structures with PBEsol, and then, with r²SCAN, the best at each charge that the defect held. A relaxation stops, often at its first step in the second functional, once it is predicted to gain under 4 meV more in the first or 8 meV in the second, and that gain is counted. One that runs out of steps may have up to 50 meV left. The size correction (after Kumagai and Oba) uses a static permittivity of 12.8.", "VASP then ran DD-RSH-CAM on four of the defect's structures and on the perfect cell, with the atoms held. Those are the states that were stable in r²SCAN or might become so, with any other spin that lay lowest in PBEsol but that neither of the two could hold, and the hybrid hasn't tested any other charge. The valence-band top is the perfect cell's highest level, moved by r²SCAN's step from its k-point to the true top, and the gap of 1.5 eV is DD-RSH-CAM's by our DFT code. These values leave out spin–orbit coupling, which narrows the ground state's gap by 0.03 eV. DD-RSH-CAM's share of exact exchange falls from 100% at short range to 10% at long range, which is the inverse of the crystal's electronic permittivity, and is half way between at 0.4 Å.", "As the Fermi level rises through the gap, the defect's charge goes from +1 to 0. (+1/0) lies 1.22 eV above the valence-band top and 0.30 eV below the conduction-band bottom. No negative state was found to be stable in the gap (but no starting structure put a second electron into the first one's distortion).", "Counting from the valence-band top, the study from r²SCAN's energies, in HSE06's gap of 1.5 eV, has (+1/0) at 1.12 eV. That puts (+1/0) 0.34 eV below HSE06's conduction-band bottom. That study's energy at a charge of 0 isn't plain r²SCAN's, whose self-interaction tends to spread a carrier. The trapped electron's energy is taken from its orbital, as calculated in the same structure without that carrier.", "At a charge of +1, it has 4 P at 2.55 Å, where In had 4 P at 2.55 Å. At a charge of 0, with one unpaired electron and 70% of the atoms' spin on one Zr, it has 4 P at 2.53 Å, where In had 4 P at 2.55 Å.", "With self-interaction taken out, the study in r²SCAN traps an electron 0.34 eV from the conduction-band bottom, at a charge of 0. Methods can differ by half an eV or more on such a carrier, even on one structure.", "The remaining notes are on the crystal's structure and ground state.", "At its size, the gap in r²SCAN is typically 20 to 40% too narrow, by our tests, and can be under half the real one."]}, "run_times": {"this_property": ["Our DFT code, r²SCAN DFPT permittivity and Born charges with their ground state (8 atoms, 147 k-points, 8×8×8 k-mesh for the density and further k-points of its own for the field's response): 76 s on 16 vCPUs (AMD EPYC).", "Our DFT code, RPA@r²SCAN dielectric matrix at one q-point with its ground state (8 atoms, 4 k-points, 806 empty bands, 150 eV screening cutoff): 12 s on 16 vCPUs (AMD EPYC).", "Our DFT code, DD-RSH-CAM single point (8 atoms, 75 k-points): 26 s on 16 vCPUs (AMD EPYC).", "Our DFT code, DD-RSH-CAM's screened stand-in single point with band energies (8 atoms, 75 k-points, bands at 3 k-points): 81 s on 16 vCPUs (AMD EPYC).", "Our DFT code, r²SCAN single point (8 atoms, 75 k-points): 7 s on 4 vCPUs (AMD EPYC).", "Our DFT code, HSE06 single point with band energies (8 atoms, 75 k-points, bands at 3 k-points): 55 s on 16 vCPUs (AMD EPYC).", "Our DFT code, r²SCAN single point with band energies (8 atoms, 5×5×5 k-mesh, bands at 4 k-points): 8 s on 4 vCPUs (AMD EPYC).", "Our DFT code, r²SCAN DFPT Γ-point phonons, permittivity and Born charges with their ground state (8 atoms, 147 k-points, 8×8×8 k-mesh for the density and further k-points of its own for the field's response): 92 s on 16 vCPUs (AMD EPYC).", "pydefect, finite-size charge corrections, 31 runs: 2 to 4 s each on 4 vCPUs (AMD EPYC), summing to 88 s.", "Its runs, timed or not, include those on the perfect crystal, and the semilocal search for the defect's structures."]}}